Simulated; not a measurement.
{"step": "HI* → H* + I*", "covered_by": "(EtCp)*, 3 in the cell, or 1.9 a nm²", "abbreviations": {"EtCp": "ethylcyclopentadienyl, C7H9"}, "face": "Ru(0001)", "about": "Part of a network of reactions for the thermal atomic layer deposition of Ru on itself. The slab was cut from the crystal at rev-vdW-DF2's lattice (a = 2.711, c = 4.276 Å), and is 6.4 Å thick, with its lowest 50% of atoms held. In rev-vdW-DF2's tests of this slab with Cl, CO and an adatom, a finer k-mesh than the energies' moved an energy of adsorption by up to 0.01 eV (0.5%), a wider cell (where the site was the same) by 0.01 eV (0.6%), and more held layers by 0.07 eV (3.3%), where the percentages are of those energies' mean size.", "method": "Plane-wave PAW DFT in our DFT code. rev-vdW-DF2 made the structures and vibrations, from starts that learned potentials proposed, and r²SCAN+rVV10, optB88-vdW and RPBE are single points on those structures. optB88-vdW is close kin to rev-vdW-DF2, so their agreement shows little. RPBE has no dispersion, so it binds large fragments too weakly, to the slab and to each other. A star marks what is adsorbed. Energies are electronic, with no zero-point energy unless they say so. PET-MAD ran with D3 dispersion. The slab is Ru100, with its lowest 50 atoms held, in a cell of 1.59 nm² by 25 Å, with a dipole correction. Its k-mesh is 2×2 shifted for structures and 3×3 shifted for energies, which are extrapolated from a Gaussian smearing of 0.2 eV. Each energy had a search for lower electronic states. rev-vdW-DF2's also tested for a magnet, and the other methods have spin only where it found one. In a bond or a structure the slab's atoms are marked (s) and the layer's (l), and z is from the slab's highest atom under the layer alone. Atoms count as bonded within 1.22 times the sum of their covalent radii plus 0.1 Å, and hollows of different stacking aren't told apart. Wavenumbers are with the slab held still, so by the reduced mass the stretch of a bond to one of its atoms is too low, by up to about half where that atom is much the lighter. The layer is held still too, so the stretch of a heavy atom's bond to one of its light atoms can be several times too low. The layer's copies are spectators, and whatever the equation names is added to them. Every structure has that same count, which stay whole on the slab but are arranged anew, and its energy is taken against the layer alone, as its own search arranged it, which needn't be the lowest way. What is added can squeeze the spectators into the rest of a small cell, which can cost more than on a wide face at this coverage. Only a metal atom that is added, bare or in a complex, may bond to spectators, and not if one of its ligands is their like. Any other bond to one counts as another species, and so as another step. Whether such a layer would form, or last at a process's temperature, isn't tested here. Each reactant and product is at its lowest found, in a cell of its own with the whole layer.", "the_layer_alone_in_rev-vdW-DF2": {"copies_by_their_bonds": {"C to 1 Ru (×4); C to 2 Ru": 2, "C to 1 Ru (×5)": 1}}, "search": "The learned potential PET-MAD began 18 scans and 40 guesses with the bonds half made, tried tops in 112 further arrangements of the spectators, and refined the lowest. DFT tried 3 of its lowest paths, and a lower one may exist. Moves between sites, of the spectators too, are taken to be faster than the step.", "known_errors": ["Against 15 barriers of small molecules on Ru, Rh, Ir and NiAl, derived from measurements (three are those of functionals that match molecular beams, one of them RPBE), the mean absolute error was 0.41 eV (46% of the mean size) in rev-vdW-DF2, 0.50 (55%) in r²SCAN+rVV10, 0.35 (39%) in optB88-vdW and 0.16 (18%) in RPBE. On average rev-vdW-DF2 put the 7 from the gas 0.56 eV (77%) too low, the 5 splittings on the surface 0.29 eV (31%) too low and the 3 recombinations 0.28 eV (22%) too high. In rev-vdW-DF2, 29 differences between them of over 0.2 eV (0.87 on average) were 58% off, and 86% had the right sign. So rev-vdW-DF2 missed our pass mark (0.2 eV and 25%, with differences under 50% off and 85% right in sign). RPBE met it. Trends between faces are barely tested. No measured case had a halogen, a precursor or a large ligand, or was on Mo or a silicide.", "That check is of clean faces. Among spectators only two values were checked, water's binding among O on Ru and CO's barrier to burning among O on Rh (with 0.44 of a layer, against the measured 0.5), and the mean absolute error was 0.18 eV (20% of the mean size) in rev-vdW-DF2, 0.33 (37%) in r²SCAN+rVV10, 0.18 (21%) in optB88-vdW and 0.27 (30%) in RPBE. These are too few for a pass.", "A lower arrangement may exist. A fragment that is no step's reactant has seldom had such a start.", "Of 161 random states and tops on covered faces, a search twice as long from another seed found one lower by over 0.1 eV for 29 (18%), by 1.12 eV at most, and only a higher one for 25. It found one for 1 of the 2 that had none.", "In 14 random cases with no spin in the narrower cells, VASP's r²SCAN+rVV10 gave the saddles' heights over their two ends within 0.008 eV of this program's on average (1.0% of their mean size), and 0.04 eV at worst."], "outcome": "The top is a saddle that was converged on DFT's forces, with a negative curvature along its mode. DFT relaxations from its two sides gave the structures before and after it. Those could stop at 0.05 eV/Å, so either may be a shelf and no true minimum.", "top_above_the_reactants_eV": {"covered": {"rev-vdW-DF2": 0.14, "r²SCAN+rVV10": 0.13, "optB88-vdW": 0.17, "RPBE": 0.45, "range": "0.32 eV, 144% of their mean size (0.04 eV without RPBE)"}}, "top_above_the_free_molecule_eV": {"covered": {"rev-vdW-DF2": -0.55, "r²SCAN+rVV10": -0.67, "optB88-vdW": -0.52, "RPBE": 0.6, "range": "1.27 eV, 217% of their mean size (0.15 eV without RPBE)", "signs": "differ, but only by RPBE's"}}, "top_above_the_products_eV": {"covered": {"rev-vdW-DF2": 2.5, "r²SCAN+rVV10": 2.74, "optB88-vdW": 2.48, "RPBE": 2.42, "range": "0.32 eV, 13% of their mean size (0.26 eV without RPBE)"}}, "reaction_energy_eV": {"covered": {"rev-vdW-DF2": -2.36, "r²SCAN+rVV10": -2.61, "optB88-vdW": -2.31, "RPBE": -1.96, "range": "0.65 eV, 28% of their mean size (0.30 eV without RPBE)", "signs": "agree"}, "clean": {"rev-vdW-DF2": -2.42, "r²SCAN+rVV10": -2.64, "optB88-vdW": -2.32, "RPBE": -2.24}}, "rates": {"about": "By transition-state theory, at kT/h over the highest in free energy of the top and the two sides, with no tunnelling, diffusion or count of equivalent paths. Where two fragments meet, a constant is per site, and is to be multiplied by both coverages. The adsorbate's atoms vibrate harmonically on a rigid slab, with imaginary modes and those under 50 cm⁻¹ raised to that, which understates the entropy of what is loosely bound. They leave out the layer's own vibrations and the entropy of its arrangements.", "°C": [200, 300, 400], "forward": {"rev-vdW-DF2_zero_point_change_to_the_top_eV": -0.03, "rev-vdW-DF2_prefactor_over_the_top_at_300_°C_per_s": "4.7e+12", "log10_rate_constant_per_s": {"rev-vdW-DF2": [11.5, 11.7, 11.9], "r²SCAN+rVV10": [11.6, 11.8, 12.0], "optB88-vdW": [11.2, 11.5, 11.7], "RPBE": [8.2, 9.0, 9.6], "range": [3.4, 2.8, 2.4], "range_without_RPBE": [0.4, 0.3, 0.3]}}, "backward": {"rev-vdW-DF2_zero_point_change_to_the_top_eV": -0.08, "rev-vdW-DF2_prefactor_over_the_top_at_300_°C_per_s": "1.5e+13", "log10_rate_constant_per_s": {"rev-vdW-DF2": [-12.7, -8.1, -4.9], "r²SCAN+rVV10": [-15.2, -10.2, -6.7], "optB88-vdW": [-12.5, -7.9, -4.7], "RPBE": [-11.8, -7.4, -4.3], "range": [3.4, 2.8, 2.4], "range_without_RPBE": [2.7, 2.3, 2.0]}}, "from_the_gas": {"about": "Of an ideal gas that is trapped at every collision, and then either leaves or takes this step, on 15 sites a nm². It assumes a free way to where the path begins, which may be a ready hole in the layer, so the real chance may be orders of magnitude lower.", "collisions_per_site_and_s_at_10_Pa": [7100.0, 6500.0, 6000.0], "log10_chance_per_collision_if_the_way_in_is_free": {"rev-vdW-DF2": [0.0, 0.0, 0.0], "r²SCAN+rVV10": [0.0, 0.0, 0.0], "optB88-vdW": [0.0, 0.0, 0.0], "RPBE": [-8.6, -7.4, -6.6], "range": [8.6, 7.4, 6.6], "range_without_RPBE": [0.0, 0.0, 0.0]}}}, "in_rev-vdW-DF2": {"apart": {"HI*": "I to 3 Ru", "H*": "H to 3 Ru", "I*": "I to 3 Ru"}, "along_the_path": {"before": {"eV_against_the_top_on_the_structures_mesh": -0.1, "parting_I1–H2_Å": 1.79, "bonded": "I to 3 Ru"}, "top": {"eV_against_the_top_on_the_structures_mesh": 0.0, "parting_I1–H2_Å": 1.85, "bonded": "I to 3 Ru"}, "after": {"eV_against_the_top_on_the_structures_mesh": -2.18, "parting_I1–H2_Å": 3.13, "bonded": "I to 3 Ru; H to 3 Ru"}}, "at_the_top": {"bonds_to_the_slab_Å": {"I1–Ru(s)": [2.67, 2.68, 3.05]}, "own_bonds_Å": {"I1–H2": 1.85}, "bader_charge_e": -0.08, "bader_charges_e": {"I1": 0.09, "H2": -0.17}, "work_function_eV": {"the_layer_alone": 3.76, "with_it": 3.6}, "wavenumbers_cm-1": "578i 42 76 123 396 966", "to_the_nearest_spectators_Å": ["H2–H(l) 2.29", "H2–H(l) 2.44", "I1–H(l) 3.41"], "structure_Å": "I1 0.00 0.00 2.15; H2 0.14 -1.81 2.50; Ru(s) -1.40 -0.31 -0.12; Ru(s) 1.33 -0.32 -0.14; Ru(s) -0.04 2.06 -0.10; H(l) -0.61 -3.98 2.44; H(l) 1.48 -3.85 2.51; H(l) 2.59 2.22 2.20"}}, "notes": ["Some of the clean face's values are from a cell of another width.", "The clean face's top is no saddle.", "In RPBE the reactant lies above the free molecule at this structure, so barriers and rates from that state mean little there."], "doubts": ["The barrier to getting through the layer from the gas has no estimate here, and may be what limits this step.", "Some of these results are doubtful; see the notes after them."], "notes_on_the_results": {"doubts": ["In rev-vdW-DF2 2 of 3 starts of HI* on the clean face didn't stay as they were. The lowest of those became H* + I*, 2.30 eV below the given state, which may be short-lived."]}, "run_times": ["a search for a fragment's layers with the learned potential PET-MAD (244 atoms): 4,527 s on 16 vCPUs (AMD EPYC).", "anneals by molecular dynamics, and relaxations with a learned potential, and not DFT (148 atoms): 138 s on one shared H100.", "relaxations with a learned potential, and not DFT (148 atoms): 2 s on one shared H100.", "rev-vdW-DF2 relaxation of a slab in our DFT code, 4 runs (148 atoms): 525 to 856 s each on 16 vCPUs (AMD EPYC).", "rev-vdW-DF2 single point on a slab in our DFT code, with a search for lower electronic states, 4 runs (148 to 150 atoms): 71 to 993 s each on 16 vCPUs (AMD EPYC).", "a search for a fragment's poses with the learned potential PET-MAD (102 atoms): 327 s on 16 vCPUs (Intel Xeon).", "a search for a step's saddles with the learned potential PET-MAD, 2 runs (102 to 150 atoms): 1,459 to 4,880 s each on 16 vCPUs (AMD EPYC, Intel Xeon).", "a search for a fragment's poses among spectators with the learned potential PET-MAD (150 atoms): 958 s on 16 vCPUs (Intel Xeon).", "rev-vdW-DF2 search for a saddle and its ends in our DFT code, with the learned potential PET-MAD choosing the steps (150 atoms): 2,165 s on 16 vCPUs (AMD EPYC).", "r²SCAN+rVV10 single point on a slab in our DFT code, with a search for lower electronic states, 2 runs (148 to 150 atoms): 371 to 394 s each on 16 vCPUs (AMD EPYC).", "optB88-vdW single point on a slab in our DFT code, with a search for lower electronic states, 2 runs (148 to 150 atoms): 160 to 229 s each on 16 vCPUs (AMD EPYC, Intel Xeon).", "RPBE single point on a slab in our DFT code, with a search for lower electronic states, 2 runs (148 to 150 atoms): 97 to 155 s each on 16 vCPUs (AMD EPYC, Intel Xeon).", "rev-vdW-DF2 force constants of an adsorbate by finite differences in our DFT code (150 atoms): 367 s on 16 vCPUs (AMD EPYC)."]}